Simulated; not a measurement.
{"formula": "Ba3P6O6N8", "space_group": "P-3", "property": "infrared spectrum", "method": {"name": "r²SCAN, from the harmonic vibrations at Γ and the Born charges", "program": "dft", "known_error": "In our tests of r²SCAN on 200 measured infrared and Raman lines of 41 crystals, half of the frequencies were within 1.6% and nine in ten within 7%, soft ones worst, but no intensity was compared with a measurement."}, "notes": ["By symmetry, the optical modes are 11Ag + 11Eg, seen in Raman spectra alone; and 11Au + 11Eu, seen in infrared spectra alone.", "The lines are at their harmonic, transverse frequencies. Stability away from Γ wasn't calculated. Only some are described one by one, mostly the strongest. Intensities are areas, averaged over directions and for a mole of the formula as it's written. A relative one has the largest as 100. Brackets give the direction of the field that is absorbed. Only the main shares of the kinetic energy are given. A line with no motion named may still stretch bonds.", "The remaining notes are on the crystal's structure and ground state.", "The gap in r²SCAN is typically 20 to 30% too narrow, by our tests."], "caution": "Some of these results are doubtful; see the notes after them.", "values": {"infrared_active_lines": 22, "strongest_line_cm-1": 842, "its_intensity_km_per_mol": 6361, "total_intensity_km_per_mol": 24437, "highest_polar_longitudinal_frequency_cm-1": 1262, "lines": [{"frequency_cm-1": 62, "symmetry": "Au (∥ c)", "relative_intensity": 0, "raman_active": false, "kinetic_energy": "Ba 90%"}, {"frequency_cm-1": 402, "symmetry": "Eu (⊥ c)", "relative_intensity": 9, "raman_active": false, "kinetic_energy": "N 40%, P 38%, O 22%"}, {"frequency_cm-1": 442, "symmetry": "Eu (⊥ c)", "relative_intensity": 29, "raman_active": false, "kinetic_energy": "O 41%, P 33%, N 26%"}, {"frequency_cm-1": 551, "symmetry": "Eu (⊥ c)", "relative_intensity": 41, "raman_active": false, "kinetic_energy": "P 45%, N 44%"}, {"frequency_cm-1": 842, "symmetry": "Eu (⊥ c)", "relative_intensity": 100, "raman_active": false, "kinetic_energy": "N 86%", "motion": "stretches P–N"}, {"frequency_cm-1": 857, "symmetry": "Au (∥ c)", "relative_intensity": 10, "raman_active": false, "kinetic_energy": "P 55%, N 41%", "motion": "stretches P–N"}, {"frequency_cm-1": 1026, "symmetry": "Au (∥ c)", "relative_intensity": 55, "raman_active": false, "kinetic_energy": "O 59%, P 39%", "motion": "stretches P–O"}, {"frequency_cm-1": 1051, "symmetry": "Eu (⊥ c)", "relative_intensity": 14, "raman_active": false, "kinetic_energy": "O 56%, P 43%", "motion": "stretches P–O"}, {"frequency_cm-1": 1167, "symmetry": "Eu (⊥ c)", "relative_intensity": 85, "raman_active": false, "kinetic_energy": "N 83%, P 17%", "motion": "stretches P–N"}, {"frequency_cm-1": 1227, "symmetry": "Au (∥ c)", "relative_intensity": 17, "raman_active": false, "kinetic_energy": "N 84%, P 15%", "motion": "stretches P–N"}], "all_absorbing_lines_cm-1": [62, 100, 109, 160, 205, 233, 255, 327, 340, 402, 442, 499, 551, 580, 633, 726, 842, 857, 1026, 1051, 1167, 1227], "their_relative_intensities": [1, 7, 1, 8, 0, 0, 0, 2, 2, 9, 29, 0, 41, 2, 0, 0, 100, 10, 55, 14, 85, 17]}, "structure": {"cell": {"a": 7.419, "c": 6.335}, "sites": [["Ba", "1a", 0, 0, 0], ["Ba", "2d", "1/3", "2/3", 0.1145], ["P", "6g", 0.1764, 0.4001, 0.6027], ["O", "6g", 0.0773, 0.368, 0.8211], ["N", "2d", "1/3", "2/3", 0.5724], ["N", "6g", 0.023, 0.3283, 0.4019]], "relaxed_in": "r²SCAN", "starting_structure": "a measured one from the Crystallography Open Database"}, "ground_state": {"method": "r²SCAN", "program": "dft", "energy_above_hull_meV_per_atom": 0, "magnetic_order": "none"}, "notes_on_the_results": {"notes": ["The second strongest line, at 1167 cm⁻¹, is 85% as strong as the strongest, so a small error could make them change places.", "The Born charges, as means over directions and each element's atoms, are 2.82 for Ba, 3.74 for P, −1.94 for O and −2.41 for N."]}, "run_times": {"this_property": ["r²SCAN DFPT Γ-point phonons, permittivity and Born charges with their ground state (23 atoms, 36 k-points, 4×4×4 k-mesh for the field's response in a reduced basis): 8.6 min on 16 vCPUs (AMD EPYC)."]}}